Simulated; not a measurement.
{"formula": "PtGaSi", "space_group": "F-43m", "property": "plasma frequency and Fermi velocity", "method": {"name": "r²SCAN", "program": "The DFT code and BoltzTraP2 26.3.1", "known_error": "In our tests on 28 metals, its plasma frequencies missed the measured ones by 13% in the median and were mostly too high, most of all in the magnets Fe and FeSn, at 1.7 and 2.6 times the measured."}, "notes": ["BoltzTraP2 interpolated the bands from 145 irreducible k-points. The sums over the Fermi surface are at 300 K, without spin–orbit coupling. The plasma frequency is Drude's, unscreened. All electrons are taken to have one mean free path λ, which isn't calculated. Correlations that make electrons heavier are left out."], "structure": {"cell": {"a": 5.845}, "sites": [["Pt", "4a", 0, 0, 0], ["Ga", "4c", 0.25, 0.25, 0.25], ["Si", "4d", 0.75, 0.75, 0.75]], "relaxed_in": "r²SCAN", "starting_structure": "a calculated one from the Alexandria database"}, "values": {"plasma_frequency_eV": 7.39, "rms_fermi_velocity_1e5_m_per_s": 10.2, "resistivity_times_mean_free_path_1e-16_ohm_m2": 9.8}, "ground_state": {"method": "r²SCAN", "program": "dft", "energy_above_hull_meV_per_atom": 26, "magnetic_order": "none"}, "notes_on_the_results": {"notes": ["On their own k-mesh, these sums have 0.33 states per eV and atom at the Fermi level.", "The remaining notes are on the crystal's structure and ground state.", "The crystal lies 26 meV per atom above another structure of this formula, one from OQMD in space group P4/nmm."]}, "run_times": {"this_property": ["r²SCAN single point with band energies, 3 runs (3 atoms, 1,024 k-points): from 9 s (bands at 56 k-points) to 21 s (bands at 320 k-points) on 4 vCPUs (Intel Xeon), summing to 42 s.", "BoltzTraP2, band interpolation and Boltzmann transport, 2 runs (3 atoms, 3 bands): 6 s (56 irreducible k-points) and 6 s (145 irreducible k-points) on 4 vCPUs (AMD EPYC).", "Together these used 3.6 vCPU-minutes."]}}